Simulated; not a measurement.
{"formula": "LiVP2O7", "space_group": "P2_1", "property": "infrared spectrum", "method": {"name": "r²SCAN+U (U = 1 eV on V), from the harmonic vibrations at Γ and the Born charges, with those charges from Berry phases, and with the electronic permittivity in HSE06", "program": "dft", "known_error": "In our tests of r²SCAN on 200 measured infrared and Raman lines of 41 crystals, half of the frequencies were within 1.6% and nine in ten within 7%, soft ones worst, but no intensity was compared with a measurement; none of those tests was on a magnet."}, "notes": ["In our tests HSE06's electronic permittivity was 5% below the measured one in MnO, and 7 to 25% below PBEsol+U's in four oxides.", "By symmetry, the optical modes are 32A + 31B, seen in both Raman and infrared spectra.", "Only a few kinds of bond are examined in naming a mode's motion, so it may also stretch others.", "The lines are at their harmonic, transverse frequencies. Stability away from Γ wasn't calculated. Intensities are areas, averaged over directions and for a mole of the formula as it's written. A relative one has the largest as 100. Brackets give the direction of the field that is absorbed. Only the main shares of the kinetic energy are given.", "The remaining notes are on the crystal's structure and ground state.", "In our tests on oxides, the gap in r²SCAN with a U missed measured ones by 0.5 eV on average, and was about as often too wide as too narrow.", "r²SCAN+U can choose the wrong magnetic order, or give one to a crystal that really has none."], "values": {"infrared_active_lines": 63, "strongest_line_cm-1": 1080, "its_intensity_km_per_mol": 1313, "total_intensity_km_per_mol": 9735, "highest_polar_longitudinal_frequency_cm-1": 1256, "lines": [{"frequency_cm-1": 98, "symmetry": "A (∥ b)", "relative_intensity": 0, "raman_active": true, "kinetic_energy": "O 61%, P 31%"}, {"frequency_cm-1": 108, "symmetry": "B (⊥ b)", "relative_intensity": 0, "raman_active": true, "kinetic_energy": "O 86%", "motion": "bends P₂O₇ groups"}, {"frequency_cm-1": 136, "symmetry": "A (∥ b)", "relative_intensity": 0, "raman_active": true, "kinetic_energy": "O 74%, P 18%"}, {"frequency_cm-1": 164, "symmetry": "A (∥ b)", "relative_intensity": 0, "raman_active": true, "kinetic_energy": "O 81%"}, {"frequency_cm-1": 164, "symmetry": "B (⊥ b)", "relative_intensity": 0, "raman_active": true, "kinetic_energy": "O 65%, P 26%"}, {"frequency_cm-1": 174, "symmetry": "B (⊥ b)", "relative_intensity": 0, "raman_active": true, "kinetic_energy": "O 84%", "motion": "turns P₂O₇ groups"}, {"frequency_cm-1": 183, "symmetry": "A (∥ b)", "relative_intensity": 0, "raman_active": true, "kinetic_energy": "O 80%", "motion": "bends P₂O₇ groups"}, {"frequency_cm-1": 189, "symmetry": "A (∥ b)", "relative_intensity": 0, "raman_active": true, "kinetic_energy": "O 61%, P 19%"}, {"frequency_cm-1": 197, "symmetry": "B (⊥ b)", "relative_intensity": 0, "raman_active": true, "kinetic_energy": "O 78%"}, {"frequency_cm-1": 209, "symmetry": "A (∥ b)", "relative_intensity": 0, "raman_active": true, "kinetic_energy": "O 45%, V 42%"}, {"frequency_cm-1": 216, "symmetry": "B (⊥ b)", "relative_intensity": 3, "raman_active": true, "kinetic_energy": "O 49%, V 26%, Li 17%"}, {"frequency_cm-1": 228, "symmetry": "B (⊥ b)", "relative_intensity": 0, "raman_active": true, "kinetic_energy": "O 69%"}, {"frequency_cm-1": 238, "symmetry": "A (∥ b)", "relative_intensity": 0, "raman_active": true, "kinetic_energy": "O 61%, V 19%"}, {"frequency_cm-1": 252, "symmetry": "A (∥ b)", "relative_intensity": 2, "raman_active": true, "kinetic_energy": "O 76%, V 16%"}, {"frequency_cm-1": 266, "symmetry": "A (∥ b)", "relative_intensity": 0, "raman_active": true, "kinetic_energy": "O 47%, V 42%"}, {"frequency_cm-1": 274, "symmetry": "B (⊥ b)", "relative_intensity": 13, "raman_active": true, "kinetic_energy": "V 46%, O 39%"}, {"frequency_cm-1": 277, "symmetry": "A (∥ b)", "relative_intensity": 2, "raman_active": true, "kinetic_energy": "O 50%, Li 26%, P 20%"}, {"frequency_cm-1": 290, "symmetry": "B (⊥ b)", "relative_intensity": 6, "raman_active": true, "kinetic_energy": "O 49%, Li 28%"}, {"frequency_cm-1": 307, "symmetry": "B (⊥ b)", "relative_intensity": 5, "raman_active": true, "kinetic_energy": "O 65%, V 19%", "motion": "bends P₂O₇ groups"}, {"frequency_cm-1": 326, "symmetry": "A (∥ b)", "relative_intensity": 0, "raman_active": true, "kinetic_energy": "Li 46%, O 38%"}, {"frequency_cm-1": 327, "symmetry": "B (⊥ b)", "relative_intensity": 12, "raman_active": true, "kinetic_energy": "Li 43%, O 28%, V 24%"}, {"frequency_cm-1": 336, "symmetry": "A (∥ b)", "relative_intensity": 0, "raman_active": true, "kinetic_energy": "Li 64%, O 30%"}, {"frequency_cm-1": 352, "symmetry": "A (∥ b)", "relative_intensity": 4, "raman_active": true, "kinetic_energy": "O 54%, V 22%, Li 16%"}, {"frequency_cm-1": 354, "symmetry": "B (⊥ b)", "relative_intensity": 12, "raman_active": true, "kinetic_energy": "O 65%, V 15%"}, {"frequency_cm-1": 363, "symmetry": "B (⊥ b)", "relative_intensity": 45, "raman_active": true, "kinetic_energy": "Li 56%, O 30%"}, {"frequency_cm-1": 381, "symmetry": "A (∥ b)", "relative_intensity": 0, "raman_active": true, "kinetic_energy": "O 85%", "motion": "bends P₂O₇ groups"}, {"frequency_cm-1": 384, "symmetry": "B (⊥ b)", "relative_intensity": 6, "raman_active": true, "kinetic_energy": "O 79%", "motion": "bends P₂O₇ groups"}, {"frequency_cm-1": 399, "symmetry": "B (⊥ b)", "relative_intensity": 0, "raman_active": true, "kinetic_energy": "O 81%", "motion": "bends P₂O₇ groups"}, {"frequency_cm-1": 404, "symmetry": "A (∥ b)", "relative_intensity": 28, "raman_active": true, "kinetic_energy": "O 57%, V 39%", "motion": "stretches V–O"}, {"frequency_cm-1": 421, "symmetry": "B (⊥ b)", "relative_intensity": 6, "raman_active": true, "kinetic_energy": "O 66%, Li 23%", "motion": "bends P₂O₇ groups"}, {"frequency_cm-1": 428, "symmetry": "A (∥ b)", "relative_intensity": 6, "raman_active": true, "kinetic_energy": "O 85%", "motion": "bends P₂O₇ groups"}, {"frequency_cm-1": 434, "symmetry": "B (⊥ b)", "relative_intensity": 1, "raman_active": true, "kinetic_energy": "O 67%, V 17%", "motion": "bends P₂O₇ groups"}, {"frequency_cm-1": 452, "symmetry": "A (∥ b)", "relative_intensity": 8, "raman_active": true, "kinetic_energy": "Li 55%, O 40%"}, {"frequency_cm-1": 461, "symmetry": "A (∥ b)", "relative_intensity": 8, "raman_active": true, "kinetic_energy": "O 74%", "motion": "bends P₂O₇ groups"}, {"frequency_cm-1": 473, "symmetry": "B (⊥ b)", "relative_intensity": 0, "raman_active": true, "kinetic_energy": "Li 42%, O 38%"}, {"frequency_cm-1": 509, "symmetry": "B (⊥ b)", "relative_intensity": 1, "raman_active": true, "kinetic_energy": "O 74%, P 24%", "motion": "bends P₂O₇ groups"}, {"frequency_cm-1": 510, "symmetry": "A (∥ b)", "relative_intensity": 1, "raman_active": true, "kinetic_energy": "O 72%, P 16%", "motion": "bends P₂O₇ groups"}, {"frequency_cm-1": 533, "symmetry": "B (⊥ b)", "relative_intensity": 15, "raman_active": true, "kinetic_energy": "O 65%, P 26%", "motion": "bends P₂O₇ groups"}, {"frequency_cm-1": 539, "symmetry": "A (∥ b)", "relative_intensity": 2, "raman_active": true, "kinetic_energy": "O 71%, P 21%", "motion": "bends P₂O₇ groups"}, {"frequency_cm-1": 546, "symmetry": "B (⊥ b)", "relative_intensity": 15, "raman_active": true, "kinetic_energy": "O 77%, P 18%", "motion": "bends P₂O₇ groups"}, {"frequency_cm-1": 549, "symmetry": "A (∥ b)", "relative_intensity": 0, "raman_active": true, "kinetic_energy": "O 62%, P 30%", "motion": "bends P₂O₇ groups"}, {"frequency_cm-1": 567, "symmetry": "A (∥ b)", "relative_intensity": 0, "raman_active": true, "kinetic_energy": "O 69%, P 22%", "motion": "bends P₂O₇ groups"}, {"frequency_cm-1": 572, "symmetry": "B (⊥ b)", "relative_intensity": 16, "raman_active": true, "kinetic_energy": "O 67%, P 26%", "motion": "bends P₂O₇ groups"}, {"frequency_cm-1": 587, "symmetry": "A (∥ b)", "relative_intensity": 5, "raman_active": true, "kinetic_energy": "O 65%, P 28%", "motion": "bends P₂O₇ groups"}, {"frequency_cm-1": 610, "symmetry": "B (⊥ b)", "relative_intensity": 19, "raman_active": true, "kinetic_energy": "O 68%, P 22%", "motion": "bends P₂O₇ groups"}, {"frequency_cm-1": 617, "symmetry": "A (∥ b)", "relative_intensity": 1, "raman_active": true, "kinetic_energy": "O 70%, P 26%", "motion": "bends P₂O₇ groups"}, {"frequency_cm-1": 636, "symmetry": "B (⊥ b)", "relative_intensity": 4, "raman_active": true, "kinetic_energy": "O 69%, P 23%", "motion": "bends P₂O₇ groups"}, {"frequency_cm-1": 757, "symmetry": "A (∥ b)", "relative_intensity": 10, "raman_active": true, "kinetic_energy": "P 51%, O 48%", "motion": "stretches P–O symmetrically"}, {"frequency_cm-1": 781, "symmetry": "B (⊥ b)", "relative_intensity": 1, "raman_active": true, "kinetic_energy": "O 51%, P 46%", "motion": "stretches P–O symmetrically"}, {"frequency_cm-1": 934, "symmetry": "A (∥ b)", "relative_intensity": 16, "raman_active": true, "kinetic_energy": "O 79%, P 21%", "motion": "stretches P–O"}, {"frequency_cm-1": 934, "symmetry": "B (⊥ b)", "relative_intensity": 75, "raman_active": true, "kinetic_energy": "O 79%, P 21%", "motion": "stretches P–O antisymmetrically"}, {"frequency_cm-1": 1017, "symmetry": "B (⊥ b)", "relative_intensity": 18, "raman_active": true, "kinetic_energy": "O 90%", "motion": "stretches P–O"}, {"frequency_cm-1": 1018, "symmetry": "A (∥ b)", "relative_intensity": 4, "raman_active": true, "kinetic_energy": "O 78%, P 21%", "motion": "stretches P–O"}, {"frequency_cm-1": 1037, "symmetry": "A (∥ b)", "relative_intensity": 1, "raman_active": true, "kinetic_energy": "O 79%, P 20%", "motion": "stretches P–O"}, {"frequency_cm-1": 1048, "symmetry": "B (⊥ b)", "relative_intensity": 22, "raman_active": true, "kinetic_energy": "O 67%, P 32%", "motion": "stretches P–O"}, {"frequency_cm-1": 1068, "symmetry": "A (∥ b)", "relative_intensity": 36, "raman_active": true, "kinetic_energy": "O 59%, P 41%", "motion": "stretches P–O antisymmetrically"}, {"frequency_cm-1": 1077, "symmetry": "B (⊥ b)", "relative_intensity": 69, "raman_active": true, "kinetic_energy": "O 65%, P 34%", "motion": "stretches P–O"}, {"frequency_cm-1": 1080, "symmetry": "B (⊥ b)", "relative_intensity": 100, "raman_active": true, "kinetic_energy": "O 72%, P 27%", "motion": "stretches P–O"}, {"frequency_cm-1": 1082, "symmetry": "A (∥ b)", "relative_intensity": 46, "raman_active": true, "kinetic_energy": "O 61%, P 39%", "motion": "stretches P–O antisymmetrically"}, {"frequency_cm-1": 1093, "symmetry": "A (∥ b)", "relative_intensity": 0, "raman_active": true, "kinetic_energy": "O 81%, P 19%", "motion": "stretches P–O"}, {"frequency_cm-1": 1122, "symmetry": "B (⊥ b)", "relative_intensity": 38, "raman_active": true, "kinetic_energy": "O 58%, P 42%", "motion": "stretches P–O antisymmetrically"}, {"frequency_cm-1": 1130, "symmetry": "A (∥ b)", "relative_intensity": 43, "raman_active": true, "kinetic_energy": "O 58%, P 42%", "motion": "stretches P–O antisymmetrically"}, {"frequency_cm-1": 1225, "symmetry": "B (⊥ b)", "relative_intensity": 6, "raman_active": true, "kinetic_energy": "O 59%, P 41%", "motion": "stretches P–O antisymmetrically"}]}, "structure": {"cell": {"a": 4.819, "b": 8.16, "c": 6.989, "beta": 108.83}, "sites": [["Li", "2a", 0.1733, 0, 0.1685], ["V", "2a", 0.2143, 0.359, 0.2275], ["P", "2a", 0.213, 0.0733, 0.5853], ["P", "2a", 0.4025, 0.6798, 0.0244], ["O", "2a", 0.0506, 0.5345, 0.3505], ["O", "2a", 0.1341, 0.1586, 0.3827], ["O", "2a", 0.1885, 0.8229, 0.9809], ["O", "2a", 0.2477, 0.516, 0.0072], ["O", "2a", 0.3898, 0.1819, 0.0999], ["O", "2a", 0.3997, 0.9216, 0.5888], ["O", "2a", 0.4058, 0.2064, 0.7439]], "relaxed_in": "r²SCAN+U (U = 1 eV on V)", "starting_structure": "a calculated one from the Materials Project"}, "ground_state": {"method": "r²SCAN+U", "program": "dft", "energy_above_hull_meV_per_atom": 0, "magnetic_order": "ferromagnetic"}, "notes_on_the_results": {"notes": ["The Born charges, as means over directions and each element's atoms, are 1.11 for Li, 3.74 for V, 3.90 for P and −1.81 for O. A line's dipole needn't follow from the mean Born charges, since their principal values run from 2.86 to 4.52 for P and from −3.53 to −0.92 for O."]}, "run_times": {"this_property": ["r²SCAN+U finite-difference Γ-point phonons with their ground state (22 atoms, 60 k-points, spin-polarised): 56 min on 16 vCPUs (AMD EPYC).", "r²SCAN+U single point with Berry-phase polarisation, 67 runs (22 atoms, 120 k-points, spin-polarised): 23 to 75 s each on 16 vCPUs, summing to 39 min.", "HSE06 single point (22 atoms, 20 k-points, spin-polarised): 3.8 min on 16 vCPUs (AMD EPYC).", "HSE06 DFPT permittivity and Born charges with their ground state (22 atoms, 20 k-points, further k-points of its own for the field's response, spin-polarised): 5.1 min on 32 vCPUs (AMD EPYC).", "Together these used 29 vCPU-hours."]}}